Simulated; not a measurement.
{"formula": "KCa2AcTe4", "space_group": "P2/m", "property": "band gap", "method": {"name": "HSE06, without phonons or spin–orbit coupling, but for the values that name the coupling", "program": "dft", "known_error": "In our tests on 150 semiconductors to which it gave 1 to 4 eV, HSE06 missed the measured gap by 0.3 eV on average, and was up to about 1 eV too narrow in ionic ones."}, "notes": ["The change that spin–orbit coupling makes to the gap is from HSE06 made self-consistent with it.", "In our tests on 16 gaps under 4 eV, HSE06 with the coupling was 0.2 eV narrower than measured on average, and it can be 1 eV narrower in an ionic crystal."], "values": {"band_gap_eV": 1.69, "gap_type": "direct", "valence_top_at": "Γ", "conduction_bottom_at": "Γ", "least_direct_gap_eV": 1.69, "band_gap_with_spin_orbit_eV": 1.44, "least_direct_gap_with_spin_orbit_eV": 1.44}, "structure": {"cell": {"a": 8.031, "b": 4.656, "c": 8.028, "beta": 108.69}, "sites": [["K", "1a", 0, 0, 0], ["Ca", "1e", 0.5, 0.5, 0], ["Ca", "1g", 0.5, 0, 0.5], ["Ac", "1f", 0, 0.5, 0.5], ["Te", "2m", 0.2642, 0, 0.7501], ["Te", "2n", 0.271, 0.5, 0.2645]], "relaxed_in": "r²SCAN+rVV10", "starting_structure": "a calculated one from the Alexandria database"}, "ground_state": {"method": "r²SCAN+rVV10", "program": "dft", "energy_above_hull_meV_per_atom": 44, "band_gap_eV": 1.33, "band_gap_with_spin_orbit_eV": 1.12, "magnetic_order": "none"}, "run_times": {"this_property": ["HSE06 single point with band energies (8 atoms, 54 k-points, bands at 4 k-points): 26 s on 32 vCPUs (Intel Xeon).", "HSE06 single point (8 atoms, 12 k-points): 25 s on 16 vCPUs (Intel Xeon).", "HSE06+SOC single point (8 atoms, 12 k-points): 1.8 min on 32 vCPUs (AMD EPYC).", "Together these used 77 vCPU-minutes."]}}